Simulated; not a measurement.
{"formula": "Y3Ir2Ga2", "space_group": "Pbcm", "property": "relaxed structure and formation energy", "method": {"name": "r²SCAN", "program": "dft", "known_error": "On alloys and other crystals with few anions or none in our tests, it missed measured formation enthalpies by 0.05 eV per atom and volumes by 1.5% on average. Its competing phases and elements may have used any of our builds. Put on one zero, their energies agreed within 0.13 meV per atom in nine of ten, but about one magnetic run in fifty ended in another state."}, "notes": ["A learned potential took the relaxation's first steps, and DFT finished it. No distortion of lower symmetry was looked for, except any that an order of spins or orbitals brings, so the crystal may be unstable against one.", "The values with spin–orbit coupling rest on a further run, with no atom moved. All the others leave it out.", "The hull is built from a list of measured and predicted phases of these elements, in the same method. Most of those were relaxed by a learned potential and then loosely by DFT, which in a few left the potential's cell as it was.", "In our tests the cohesive energies of 22 transition metals missed by 0.4 eV per atom on average, and a compound carries its elements' errors in proportion.", "The states at the Fermi level are averaged over about 0.1 eV.", "A label such as Y1 counts that element's sites, in the structure's order.", "The formation energy is relative to hcp Y (ferromagnetic in r²SCAN, unlike the real metal; the moments lower that metal by about 40 meV per Y atom), fcc Ir and α-Ga.", "Our list of phases has no other structure of this formula, so none was compared."], "structure": {"cell": {"a": 5.548, "b": 7.779, "c": 13.641}, "sites": [["Y", "4d", 0.121, 0.238, 0.25], ["Y", "8e", 0.3495, 0.6016, 0.0983], ["Ir", "8e", 0.1489, 0.5347, 0.5932], ["Ga", "4c", 0.1315, 0.25, 0], ["Ga", "4d", 0.378, 0.8951, 0.25]], "relaxed_in": "r²SCAN", "before_relaxation": {"source": "a calculated one from the Alexandria database", "space_group": "Pbcm", "cell": {"a": 5.587, "b": 7.789, "c": 13.751}, "sites": [["Y", "4d", 0.1215, 0.2368, 0.25], ["Y", "8e", 0.3503, 0.6008, 0.0984], ["Ir", "8e", 0.148, 0.5362, 0.5935], ["Ga", "4c", 0.1365, 0.25, 0], ["Ga", "4d", 0.3798, 0.8928, 0.25]]}}, "values": {"formation_energy_eV_per_atom": -0.908, "energy_above_hull_meV_per_atom": 0, "cohesive_energy_eV_per_atom": 5.52, "band_gap_eV": 0.0, "states_at_fermi_level_per_eV_per_atom": 0.53, "unenhanced_sommerfeld_coefficient_mJ_per_K2_per_mol_of_atoms": 1.25, "density_g_per_cm3": 8.92, "volume_Å3_per_atom": 21.03, "magnetic_order": "none", "formation_energy_with_spin_orbit_eV_per_atom": -0.9, "band_gap_with_spin_orbit_eV": 0.0, "states_at_fermi_level_with_spin_orbit_per_eV_per_atom": 0.54, "dimensions_of_bonding": 3, "is_polar": false, "nearest_neighbours_Å": {"Ir–Ga": 2.55, "Y–Ir": 2.89}, "neighbours": {"Y1": "4 Ir (2 at 3.02 and 2 at 3.15 Å), 5 Ga (2 at 3.03, 1 at 3.04 and 2 at 3.41 Å) and 6 Y (2 at 3.50, 2 at 3.73 and 2 at 3.75 Å)", "Y2": "4 Ir at 2.89 to 3.04 Å, 5 Ga at 3.02 to 3.38 Å and 5 Y at 3.50 to 3.75 Å", "Ir": "3 Ga (2 at 2.55 and 1 at 2.62 Å), 6 Y at 2.89 to 3.15 Å and 1 Ir at 3.08 Å", "Ga1": "4 Ir (2 at 2.55 and 2 at 2.62 Å) and 8 Y at 3.20 to 3.41 Å [distorted icosahedron]", "Ga2": "2 Ir at 2.55 Å (114° apart) and 7 Y at 3.02 to 3.09 Å"}, "lowest_mixture_of_other_formulas": [{"formula": "Y2Ir2Ga", "space_group": "Immm", "share_of_atoms": 0.714, "formation_energy_eV_per_atom": -0.942, "structure_is_by_analogy": true}, {"formula": "YGa", "space_group": "Cmcm", "share_of_atoms": 0.286, "formation_energy_eV_per_atom": -0.764, "structure_is_from": "the Materials Project"}], "energy_above_that_mixture_meV_per_atom": -17}, "notes_on_the_results": {"notes": ["The relaxed crystal is itself among the listed phases, one from Alexandria.", "No lower state came from starting with parallel spins."]}, "run_times": {"relaxation_and_ground_state": ["The learned potential PET-MAD, first guess at the structure, which DFT may not use (28 atoms): 14 s on 4 vCPUs (AMD EPYC).", "r²SCAN single point (28 atoms, 16 k-points, spin-polarised): 74 s on 4 vCPUs (Intel Xeon).", "r²SCAN single point, 4 runs (28 atoms): from 11 s to 50 s (both of those: 60 k-points, spin-polarised, light settings) on 16 vCPUs, summing to 1.9 min.", "r²SCAN relaxation (28 atoms, 60 k-points, 6 steps): 43 s on 16 vCPUs (Intel Xeon).", "r²SCAN single point with band energies (28 atoms, 105 k-points, bands at 110 k-points): 88 s on 16 vCPUs (Intel Xeon).", "r²SCAN single point with density of states (28 atoms, 54 k-points, 432-point k-mesh for the density of states): 72 s on 16 vCPUs (Intel Xeon).", "r²SCAN+SOC single point with density of states (28 atoms, 54 k-points, 432-point k-mesh for the density of states): 4.2 min on 16 vCPUs (Intel Xeon).", "Together these used 2.6 vCPU-hours."]}}